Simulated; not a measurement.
{"formula": "La4Ni3O10", "space_group": "Cmce", "property": "surface energy and work function", "of": {"face": "(1 1 0)", "terminations": ["O, with Ni at 0.54 Å, half a plane of O at 0.65 Å and LaO at 0.92 Å beneath it as cut", "half a plane of O, with La at 0.50 Å, O at 0.60 Å, O at 0.83 Å, O at 0.96 Å, La at 1.05 Å, Ni at 1.37 Å, 2 O at 1.52 Å, LaO at 1.74 Å, Ni at 2.10 Å, LaO at 2.46 Å and 2 O at 2.69 Å beneath it as cut"]}, "method": {"name": "r²SCAN on a slab", "program": "dft", "known_error": "In our r²SCAN tests on four faces of Fe and Ni, work functions were 0.25 to 1.0 eV too low, and Fe's mean surface energy matched measurement; other magnets' are untested."}, "notes": ["The slab was started in the crystal's magnetic order, and no other was tried at the face.", "The surface stress is rough: in our test on one face of a metal, it went from 0.8 to 1.9 N/m with the mesh and the thickness.", "The moments are sizes, for each element's outermost atoms, however deep those lie. Each is within a sphere whose radius is about 0.4 of its atom's shortest bond, so a change in that bond at the face changes the value by that alone.", "The cut isn't flat, but goes round some atoms.", "The cut breaks 25.6 La–O (2.45 to 2.92 Å) and 9.0 Ni–O (1.93 to 2.17 Å) bonds per nm², for the two new faces together.", "The slab's two sides differ, so its energy and stress are their means, and any pair of numbers is in the order of the terminations.", "The slab's atoms weren't shaken in DFT, so any distortion that orders the orbitals at the face may have been missed. In our tests with a U on six faces whose ions have a choice of orbitals, shaking lowered two surface energies, by 12 and 23%.", "The slab is bare and stoichiometric. A learned potential (PET-OMat) chose its cut and starting positions, from which r²SCAN relaxed it, with its middle held. A reconstruction may have been missed, and no other thickness was tried.", "The remaining notes are on the crystal's structure and ground state.", "Without a U, r²SCAN can turn an insulating oxide or halide with moments into a metal.", "r²SCAN can give a metal moments that are too large, or that the real one lacks, and can choose the wrong order."], "caution": "Some of these results are doubtful; see the notes after them.", "structure": {"cell": {"a": 5.407, "b": 27.871, "c": 5.498}, "sites": [["La", "8f", 0, 0.0677, 0.4984], ["La", "8f", 0, 0.1987, 0.4898], ["Ni", "4a", 0, 0, 0], ["Ni", "8f", 0, 0.1386, 0.998], ["O", "8e", 0.25, 0.0099, 0.25], ["O", "8e", 0.25, 0.1322, 0.25], ["O", "8e", 0.25, 0.3536, 0.25], ["O", "8f", 0, 0.0675, 0.9372], ["O", "8f", 0, 0.2162, 0.0409]], "relaxed_in": "r²SCAN", "starting_structure": "a measured one from the Crystallography Open Database", "slab": {"atoms": 68, "thickness_A": 10.6, "surface_cell": {"a": 5.5, "b": 14.2, "gamma": 90.0}}}, "values": {"mean_surface_energy_J_per_m2": 1.39, "work_function_eV": [4.68, 4.18], "mean_tensile_surface_stress_averaged_over_directions_N_per_m": 1.5, "outer_atoms_move_out_from_slab_middle_A": [{"O": -0.28}, {"O": -0.31}], "moment_within_spheres_of_topmost_atoms_μB": [{"Ni": 1.31}, {"Ni": 1.11}], "their_moment_within_spheres_in_the_crystal_μB": [{"Ni": 1.3}, {"Ni": 1.3}]}, "ground_state": {"method": "r²SCAN", "program": "dft", "energy_above_hull_meV_per_atom": 0, "magnetic_order": "ferromagnetic", "kind_of_order_is_decided_in_this_method": false}, "notes_on_the_results": {"notes": ["In r²SCAN+U (U = 2.4 eV on Ni) the crystal is a metal. Here it's relaxed and cut without the U, which our slabs keep only for closed shells, or for magnets with a clear gap. The slab's d or f electrons may still have settled in other orbitals than the crystal's, which isn't checked directly.", "The remaining notes are on the crystal's structure and ground state.", "The magnetic order is undecided, since the lowest states are too close to rank with confidence."]}, "run_times": {"this_property": ["The learned potential PET-OMat, first guess at the structure, which DFT may not use (34 atoms): 10 s on 4 vCPUs (AMD EPYC).", "The learned potential PET-OMat, screening and relaxations of candidate slabs, 4 runs: from 67 s (at most 96 atoms, 1 face) to 4.8 min (at most 150 atoms, 11 faces) on 16 vCPUs (Intel Xeon), summing to 9.8 min.", "r²SCAN relaxation in a fixed cell, 3 runs (spin-polarised, cell with vacuum): from 74 s (34 atoms, 49 k-points, 6 steps) to 7.9 min (68 atoms, 21 k-points, 8 steps) on 16 vCPUs (AMD EPYC), summing to 16 min.", "r²SCAN single point, 6 runs (spin-polarised): from 95 s (34 atoms, 100 k-points, cell with vacuum) to 8.3 min (68 atoms, 40 k-points, cell with vacuum) on 16 vCPUs (AMD EPYC), summing to 24 min.", "Together these used 13 vCPU-hours.", "These runs were for 3 cuts of its faces together."]}}